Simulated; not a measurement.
{"formula": "Ca4BiSbI2", "space_group": "P2/m", "property": "Mössbauer parameters", "of": {"nucleus": "121Sb"}, "method": {"name": "r²SCAN+rVV10", "program": "dft", "known_error": "In our tests its isomer shifts missed 16 measured ones by 0.5 mm/s on average, and its quadrupole couplings missed 83 measured ones of various elements, three of them Sb's, by 10% in the median."}, "notes": ["The parameters are for atoms at rest. Velocities are for the γ ray of 37.13 keV. The coupling is eQVzz, for the ground level's tabulated quadrupole moment Q of −543 mb (Stone, IAEA, INDC(NDS)-0833, 2021).", "The isomer shift is against InSb, from the density at the nucleus by a straight line that is fitted to the measured shifts of 16 sites. In our tests that line put InSb itself at +0.47 mm/s, and not at zero. How well it ranks similar crystals hasn't been tested.", "Spin–orbit coupling is left out, which can move the gradients at and beside Bi, Sb and I. In our tests it moved some heavy elements' by next to nothing, and Bi's in Bi₂Se₃ by over half.", "The remaining notes are on the crystal's structure and ground state.", "Without spin–orbit coupling, the gap in r²SCAN+rVV10 of a compound of Pb, Bi or Po can be far wider than the real one, as it is in PbTe and Bi₂Te₃.", "With spin–orbit coupling a gap in r²SCAN+rVV10 is usually too narrow, so it needn't be nearer the real one than the gap without."], "structure": {"cell": {"a": 7.931, "b": 4.627, "c": 8.016, "beta": 109.69}, "sites": [["Ca", "2m", 0.209, 0, 0.7338], ["Ca", "2n", 0.2103, 0.5, 0.2394], ["Bi", "1a", 0, 0, 0], ["Sb", "1f", 0, 0.5, 0.5], ["I", "1e", 0.5, 0.5, 0], ["I", "1g", 0.5, 0, 0.5]], "relaxed_in": "r²SCAN+rVV10", "starting_structure": "a calculated one from the Alexandria database"}, "values": {"sites": {"Sb": {"isomer_shift_mm_per_s": 1.66, "quadrupole_coupling_mm_per_s": -2.13, "Vzz_1e21_V_per_m2": 4.86, "asymmetry": 0.14, "Vzz_axis": "at 58° to its shortest bond (to Ca)"}}}, "ground_state": {"method": "r²SCAN+rVV10", "program": "dft", "energy_above_hull_meV_per_atom": 23, "magnetic_order": "none"}, "notes_on_the_results": {"notes": ["By Löwdin's projections, Sb's valence shell holds 1.57 s and 4.38 p electrons, of which the p orbital along the axis of Vzz holds 1.48 electrons, and the two across it 1.45 each on average. These counts move charge from anions to cations, so they compare only between sites with like neighbours, and to about 0.03 electron. In our tests an imbalance of under 0.2 electron followed the gradient poorly. In a few test crystals an s electron was worth about −19 mm/s of shift, and a p electron +1."]}, "run_times": {"this_property": ["r²SCAN+rVV10 single point with electric field gradients (8 atoms, 128 k-points): 35 s on 4 vCPUs (Intel Xeon).", "r²SCAN+rVV10 single point (8 atoms, 128 k-points): 45 s on 4 vCPUs (Intel Xeon).", "Together these used 5.3 vCPU-minutes."]}}